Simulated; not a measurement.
{"formula": "TiNi6Al5", "space_group": "Immm", "property": "electric field gradients and quadrupole couplings", "method": {"name": "r²SCAN", "program": "our DFT code", "known_error": "In our tests on 74 crystals, 83 quadrupole couplings of various elements lay typically 10% from the measured ones, and within 25% four times in five, though small ones can be far off."}, "notes": ["The gradients are for atoms at rest. Vzz is the tensor's principal value of largest size. A coupling is the size of eQVzz/h, for the isotope's tabulated quadrupole moment Q (Stone, IAEA, INDC(NDS)-0833, 2021). A site's number counts its element's sites in the structure's order."], "caution": "Some of these results are doubtful; see the notes after them.", "structure": {"cell": {"a": 4.073, "b": 5.791, "c": 12.236}, "sites": [["Ti", "2a", 0, 0, 0], ["Ni", "4h", 0, 0.2517, 0.5], ["Ni", "8l", 0, 0.2504, 0.1659], ["Al", "2d", 0.5, 0, 0.5], ["Al", "4i", 0, 0, 0.3331], ["Al", "4j", 0.5, 0, 0.1675]], "relaxed_in": "r²SCAN", "starting_structure": "a calculated one from the Alexandria database"}, "values": {"sites": {"Ti": {"Vzz_1e21_V_per_m2": -0.52, "asymmetry": 0.83, "isotope": "49Ti", "quadrupole_coupling_size_MHz": 3.12, "highest_NQR_line_MHz": 0.62}, "Ni1": {"Vzz_1e21_V_per_m2": -1.26, "asymmetry": 0.99, "isotope": "61Ni", "quadrupole_coupling_size_MHz": 4.95, "highest_NQR_line_MHz": 2.85}, "Ni2": {"Vzz_1e21_V_per_m2": 1.22, "asymmetry": 0.01, "isotope": "61Ni", "quadrupole_coupling_size_MHz": 4.78, "highest_NQR_line_MHz": 2.39}, "Al1": {"Vzz_1e21_V_per_m2": -1.94, "asymmetry": 0.03, "Vzz_axis": "along b", "isotope": "27Al", "quadrupole_coupling_size_MHz": 6.89, "highest_NQR_line_MHz": 2.07}, "Al2": {"Vzz_1e21_V_per_m2": -0.23, "asymmetry": 0.13, "Vzz_axis": "along a", "isotope": "27Al", "quadrupole_coupling_size_MHz": 0.812, "highest_NQR_line_MHz": 0.243}, "Al3": {"Vzz_1e21_V_per_m2": 0.81, "asymmetry": 0.39, "Vzz_axis": "along b", "isotope": "27Al", "quadrupole_coupling_size_MHz": 2.87, "highest_NQR_line_MHz": 0.837}}}, "ground_state": {"method": "r²SCAN", "program": "our DFT code", "energy_above_hull_meV_per_atom": 24, "magnetic_order": "none"}, "notes_on_the_results": {"notes": ["By Löwdin's projections, Al1's p orbital along the axis of Vzz holds 1.04 electrons, and the two across it 0.81 each on average; Al2's p orbital along the axis of Vzz holds 0.83 electrons, and the two across it 0.82 each on average; Al3's p orbital along the axis of Vzz holds 0.81 electrons, and the two across it 0.90 each on average. These counts move charge from anions to cations, so they compare only between sites with like neighbours, and to about 0.03 electron. In our tests such counts followed large changes of a gradient, but not always those of about 10%.", "The gradient at Ni1 and Ni2 is less sure than the known error says. In our repeats of gradients over 0.3 × 10²¹ V/m² that passed our other checks, our DFT code's and VASP's sizes differed by over a quarter at 17 of 48 sites of Ni and 12 of 44 of Ir, against 4% of all others.", "At Ti, Ni1 and Ni2, a coarser mesh of k-points may change the gradient by up to a quarter, or by 0.04 × 10²¹ V/m² where it is small.", "Where the asymmetry is near 1, Vzz's sign and axis say little."]}, "run_times": {"this_property": ["Our DFT code, r²SCAN single point with electric field gradients (12 atoms, 1,296 k-points): 16 s on 16 vCPUs (AMD EPYC).", "Our DFT code, r²SCAN single point with electric field gradients (12 atoms, 576 k-points): 23 s on 4 vCPUs (AMD EPYC).", "Our DFT code, r²SCAN single point (12 atoms, 576 k-points): 45 s on 4 vCPUs (AMD EPYC).", "Together these used 8.8 vCPU-minutes."]}}